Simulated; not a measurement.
{"defect": "Si in place of Ga", "place": "6.2 Å into the amorphous InGaZnO₄ from interface 2, amorphous InGaZnO₄ over amorphous SiO₂", "stack": "amorphous SiO₂ on amorphous InGaZnO₄", "series": ["Si on the Ga site of amorphous InGaZnO₄ in a stack of amorphous SiO₂ on amorphous InGaZnO₄, by its depth at interface 2, amorphous InGaZnO₄ over amorphous SiO₂"], "model": "The clean cell has 245 atoms and is 11.0 × 11.0 Å in the plane. It repeats 14 Å of amorphous InGaZnO₄ and 12 Å of amorphous SiO₂, with no vacuum. The periodic stack has 14 Å of amorphous InGaZnO₄ and 12 Å of amorphous SiO₂, with two abrupt interfaces and no hydrogen. Both glasses were melted and quenched together, with walls to keep their cations from mixing, on the learned potential NEP89, and then annealed on the learned potential PET-MAD, while a restraint kept the layers from polarising along the normal. This one was chosen from 8 that r²SCAN relaxed, by their energies, gaps, built-in fields and odd coordinations. r²SCAN aged it by keeping whichever of 644 local disturbances lowered it, and relaxed its atoms and its period at a fixed area. The disorder of so small a cell leaves a built-in field of about 0.6 V/nm in the amorphous SiO₂, in r²SCAN. It is one model of many possible local structures.", "method": "Plane-wave PAW DFT in our DFT code, with waves that fade out about a cutoff of 510 eV and end at 561, the one k-point (¼, ¼, ¼) and 0.01 eV of Gaussian smearing. The meta-GGA r²SCAN and the screened hybrid HSE06 each relaxed all the atoms, at a fixed lattice. The learned potential PET-MAD, which knows no charge, relaxed 40 starts near this site and proposed 12 forms. Rough neutral single points, and then the relaxed states' orbitals, suggested which charges could be stable with the Fermi level between about -0.3 and 2.9 eV on HSE06's scale below. No charge past ±4 was tried, nor past ±2 in a cell that differs from the clean one only by an O atom or an added H. r²SCAN relaxed the likeliest forms, and some that were built by rule, with the charge +3, +2, +1 or 0. In each charge that it held, it also relaxed any new form among the lowest two that another learned potential found from those forms and 32 or more distortions. That search had two rounds, whose starts and forms are counted together, repeats included. The second had more and other distortions, and handed up to twice as many forms to r²SCAN. HSE06 relaxed the lowest of them and further starts, with the charge +1 or 0. Each charge's lowest state was then solved again, in every functional, with a free spin and a search for lower electronic states. A charge counts only if it stays at the defect. Its periodic images are removed by this study's own solution of Komsa and Pasquarello's model, with a Gaussian charge and a fitted dipole between layers of calculated permittivity, lined up at the far atoms. As a check, HSE06 relaxed each state again in a cell of twice the area, without that search. A layer's band edges are calculated apart, in the same functional on a k-mesh, and lined up by the potential at its inner atoms. They are the bulk material's, and lack a thin layer's confinement, though a monolayer's are those of the lone sheet. A crystal's have r²SCAN's shift from spin–orbit coupling, which nothing else has, and a glass's lie in the tails of its bands. No energy has vibrations or temperature.", "known_errors": "Against 10 measured levels of dangling bonds at Si and SiC under SiO₂, HSE06 was 0.58 eV off on average (28% of the gap). That failed our check, as it did no better between like cases than predicting no change. On Si its +1/0 levels were on average 0.31 eV too low (28%), and its 0/−1 levels 0.13 eV too high (12%). On SiC those of a C adatom over a second-layer C, which may not be the measured centre, were 2.01 eV too high (62%). Against 46 measured levels of main-group defects in bulk crystals, placed in the middle of such stacks' channels, HSE06 gave a value for 43, and was 0.13 eV off on average (7% of the gap). That missed our marks, but beat predicting no change between like cases. Against 24 measured levels of transition metals placed likewise, HSE06 was 0.18 eV off on average (13% of the gap). That passed our check. Against 9 measured levels in insulators, which are less surely assigned, HSE06 gave a value for 7, and was 0.54 eV off on average (8% of the insulator's calculated gap), mostly too low. That missed our marks, but beat predicting no change between like cases. Against 36 measured valence offsets at insulators, HSE06 was 0.73 eV off on average (36% of their size), mostly too low. That missed our marks, but beat predicting no change between like cases. HSE06's isotropic hyperfine couplings were a median of 22% from 9 measured ones. That missed our marks, but beat predicting no change between like cases. This stack's HSE06 barrier for holes from amorphous InGaZnO₄ into amorphous SiO₂, as a mean over its interfaces, is 0.81 eV (51%) under one laboratory's measurement. A 4×4 k-mesh moved r²SCAN's formation energies of seven defects by up to 0.03 eV (about 1%) in a stack on Si that is 12 Å wide, and a Si vacancy's by 0.18 eV (about 5%) in one of 11 Å. The search for forms had one round unless the method says two, and it can miss a lower one, above all in a glass. After one round, a harder search put some charge over 0.1 eV lower in r²SCAN in 18 of 70 random defects, by 0.55 eV on average (19% of those formation energies) and up to 1.3. After two, a third round did so in 8 of 50 others, by 0.47 eV on average (23% of those formation energies) and up to 1.0. A state with fewer than two unpaired electrons had our DFT code's light search for lower electronic states, and its standard one lowered none of 180 such states. In 139 defects, VASP's r²SCAN levels on the same structures differed by 0.02 eV on average (0.8% of the first layer's HSE06 gap).", "notes": ["In a cell of twice the area, charge +1 relaxed to other bonds, which is part of its change there.", "None of the other charges that were tried gave HSE06 a deep level in that range. This cell can't show a shallow level."], "conventions": "Edges, levels and orbitals count from each functional's own valence edge of amorphous InGaZnO₄, where that layer comes nearest to the defect. A formation energy has the Fermi level there, and exchanges atoms with Si and α-Ga. A solid element has its r²SCAN structure, a dense k-mesh, and no spin unless it's Cr, Mn, Fe, Co or Ni. A hybrid's energy for a metal is a doubtful zero, as the program often warned there of an unstable state, and its search lowered Co and Ni by 0.1 to 0.3 eV an atom. Atoms keep their numbers in the clean stack. The near atoms' places count from the defect's centre, with z across the layers. Each is at its periodic image nearest that, so a bond may cross the cell's edge. An IAO charge is an atom's charge in our DFT code's intrinsic atomic orbitals.", "the_site_in_the_clean_stack_in_HSE06": {"atoms": [{"atom": "Ga2", "bonds_angstrom": ["O 1.827", "O 1.857", "O 1.911", "O 1.924", "O 2.116"], "iao_charge": 1.09}]}, "band_edges_eV": {"HSE06": {"amorphous InGaZnO₄": {"valence": 0.0, "conduction": 2.62}, "amorphous SiO₂": {"valence": -1.18, "conduction": 6.29}}, "HISS": {"amorphous InGaZnO₄": {"valence": 0.0, "conduction": 3.55}, "amorphous SiO₂": {"valence": -1.35, "conduction": 7.19}}, "TASK": {"amorphous InGaZnO₄": {"valence": 0.0, "conduction": 2.47}, "amorphous SiO₂": {"valence": -1.41, "conduction": 7.09}}, "r²SCAN": {"amorphous InGaZnO₄": {"valence": 0.0, "conduction": 1.51}, "amorphous SiO₂": {"valence": -1.21, "conduction": 5.15}}}, "lowest held charges as the Fermi level rises through the gap of amorphous InGaZnO₄": {"HSE06": ["+1"], "HISS": ["+1"], "TASK": ["+1"], "r²SCAN": ["+1"]}, "charge_states": [{"charge": "+1", "formation_energy_eV": {"HSE06": -4.95, "HISS": -5.51, "r²SCAN": -4.0}, "in_HSE06": {"net_spin_moment_mu_B": 0, "atoms": [{"atom": "Si246", "bonds_angstrom": {"O108": 1.676, "O102": 1.709, "O242": 1.716, "O181": 1.755, "O100": 1.808}, "iao_charge": 1.7}, {"atom": "Zn49", "bonds_angstrom": {"O203": 1.913, "O226": 2.001, "O202": 2.117, "O61": 2.121}, "bond_angles_degrees": [81.7, 89.4, 94.9, 116.7, 127.6, 135.5], "iao_charge": 1.54, "iao_charge_in_the_clean_stack": 1.52}, {"atom": "O100", "bonds_angstrom": {"Si246": 1.808, "Ga20": 1.836, "Ga13": 2.061}, "bond_angles_degrees": [97.5, 115.3, 134.2], "iao_charge": -0.82, "iao_charge_in_the_clean_stack": -0.9}, {"atom": "O178", "bonds_angstrom": {"Ga11": 1.85, "Zn41": 1.91, "In24": 2.058}, "bond_angles_degrees": [106.0, 120.8, 128.5], "iao_charge": -0.99, "iao_charge_in_the_clean_stack": -1.03}, {"atom": "Zn54", "bonds_angstrom": {"O205": 1.95, "O224": 1.975, "O62": 2.073}, "bond_angles_degrees": [101.1, 105.2, 153.6], "iao_charge": 1.51, "iao_charge_in_the_clean_stack": 1.52}, {"atom": "O61", "bonds_angstrom": {"Ga11": 1.854, "Ga14": 1.88, "Zn49": 2.121}, "bond_angles_degrees": [97.3, 113.9, 126.5], "iao_charge": -0.92, "iao_charge_in_the_clean_stack": -0.92}], "new_bonds_angstrom": {"Ga9–O231": 2.27, "Zn49–O61": 2.12, "Zn49–O202": 2.12, "O100–Si246": 1.81, "O102–Si246": 1.71, "O108–Si246": 1.68, "O181–Si246": 1.76, "O242–Si246": 1.72}, "broken_bonds_angstrom": {"Zn49–O100": 3.33, "Zn49–O178": 2.77, "Zn54–O61": 2.5}, "largest_move_of_a_host_atom_angstrom": {"within 5 Å": 0.37, "beyond": 0.94}, "included_correction_for_periodic_images_eV": -0.02, "near_atoms_angstrom": {"Si246": [0.0, 0.0, 0.0], "O108": [-0.21, 1.26, 1.08], "O102": [1.5, -0.32, -0.76], "O242": [-1.2, -1.2, -0.25], "O181": [-0.6, 1.03, -1.29], "O100": [0.68, -0.96, 1.38], "Ga17": [-1.25, 2.59, 0.34], "Ga13": [2.47, -1.47, 0.49], "Ga10": [-0.51, -2.73, -1.09], "Ga20": [-0.56, -1.86, 2.39], "Zn57": [0.58, 2.03, -2.46], "O74": [1.17, -3.06, -0.31], "Zn55": [-2.26, 0.94, -2.34], "Zn46": [-3.2, -1.23, -0.02], "Ga3": [2.39, -0.44, -2.42], "O189": [-2.91, 2.09, -0.17], "Zn54": [2.54, 1.53, 2.06], "O224": [3.44, -0.12, 1.47], "In24": [-0.84, 1.98, 3.18], "O205": [1.3, 2.53, 3.18], "O62": [3.16, 2.99, 0.74], "O226": [0.27, -1.9, 4.11], "O178": [0.12, 0.71, 4.48], "Zn49": [2.13, -1.2, 4.36], "O61": [3.02, 0.73, 4.38], "Zn41": [-0.81, -0.74, 5.31], "Ga11": [1.59, 1.65, 5.11], "O203": [3.76, -1.93, 3.69], "O202": [2.58, -2.47, 5.99], "Ga14": [4.8, 0.73, 5.01]}}, "change of HSE06's formation energy in a cell of twice the area, eV": 0.08, "higher_forms_without_the_electronic_search": {"HSE06": [{"eV_higher": 0.15, "net_spin_moment_mu_B": 0, "new_bonds_angstrom": {"O102–Si246": 1.66, "O108–Si246": 1.62, "O181–Si246": 1.62, "O242–Si246": 1.67}, "broken_bonds_angstrom": {"Ga17–O181": 2.67, "In24–O108": 2.53}}], "r²SCAN": [{"eV_higher": 0.14, "net_spin_moment_mu_B": 0, "new_bonds_angstrom": {"O102–Si246": 1.66, "O108–Si246": 1.63, "O181–Si246": 1.63, "O242–Si246": 1.67}, "broken_bonds_angstrom": {"Ga17–O181": 2.65, "Ga20–O242": 2.65}}]}}], "to_add_to_HSE06's_formation_energies_eV": {"with Si from amorphous SiO₂ that is in equilibrium with the element O": 8.58}, "charges_tried_and_not_held": {"HSE06": {"0": "an electron lay in the stack's own empty states, wholly or in part"}, "r²SCAN": {"+3": "a hole lay in the stack's own filled states, wholly or in part", "+2": "a hole lay in the stack's own filled states, wholly or in part", "0": "an electron lay in the stack's own empty states, wholly or in part"}}, "agreement_of_the_functionals": {"formation_energies_of_one_sign": "1 of 1"}, "run_times": ["r²SCAN relaxation in our DFT code, 10 runs (245 atoms): 96 to 655 s each on 16 vCPUs (AMD EPYC, Intel Xeon).", "search of the defect's forms with the learned potential PET-MAD, 2 runs (245 atoms): 245 to 297 s each on 16 vCPUs (AMD EPYC).", "r²SCAN single point with a search for lower states in our DFT code, 2 runs (245 atoms): 126 to 171 s each on 16 vCPUs (AMD EPYC).", "r²SCAN rough single points on the proposed forms in our DFT code, 2 runs (245 atoms): 94 to 186 s each on 16 vCPUs (Intel Xeon).", "relaxations with a learned potential, and not DFT, 2 runs (245 atoms): 8 to 12 s each on one shared H100.", "HSE06 relaxation in our DFT code (245 atoms): 22 s on one H200.", "HSE06 single point with a search for lower states in our DFT code (245 atoms): 39 s on one H200.", "HSE06 relaxation in our DFT code, 3 runs (245 atoms): 362 to 1,164 s each on 16 vCPUs (AMD EPYC, AMD EPYC 9755, Intel Xeon 6975P-C).", "HSE06 single point with a search for lower states in our DFT code (245 atoms): 684 s on 32 vCPUs (AMD EPYC).", "HISS single point with a search for lower states in our DFT code (245 atoms): 751 s on 32 vCPUs (AMD EPYC).", "HISS single point with a search for lower states in our DFT code (245 atoms): 61 s on one H200.", "TASK single point with a search for lower states in our DFT code, 2 runs (245 atoms): 119 to 133 s each on 16 vCPUs (AMD EPYC).", "HSE06 relaxation in our DFT code, 2 runs (490 atoms): 27 to 49 s each on one H100."]}